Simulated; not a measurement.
{"material": "amorphous SiO₂/largely crystalline HfO₂ with an oxide layer of 50% Ga and 50% Sn, at 3.6×10¹⁴ cations/cm²", "family": "thinner and thicker dipole layers between amorphous silica and largely crystalline hafnia", "design": {"dopant": "Sn", "codopant": "Ga", "share": 50, "cations": 4}, "added_cations_1e14_per_cm2": {"Ga": 1.81, "Sn": 1.81}, "method": "Learned potentials made this structure. NEP89 quenched the two films, and PET-MAD relaxed them, and then, with every mass set to 25 u, melted the middle of the stack at 5000 K, held it at 3200 K for 4.5 ps, cooled it to 1400 K in 9 ps and then to 100 K, and relaxed it. r²SCAN at 500 eV (PAW, Γ point, dipole correction) then relaxed it for up to 12 steps, towards 0.12 eV/Å. Atoms tagged 0 stayed where the potentials put them, and those tagged 2 moved as one body. The undoped stacks' and crystalline oxides' values were calculated beforehand in the DFT code, with the same PAW files. A threshold shift is the vacuum step of a blank, which is the same stack with a layer of HfO₂, less this stack's. The blank's layer has as many cations as this one. What HSE06 adds to the blank is taken from a blank with eight. No cell was tested for whether bonds still join the silica to the hafnia.", "check_against_measurements": "At this dose the method failed its check. With La, Al and Y, mean shifts from the blank were 0.165 V off, where predicting no shift gives 0.166, though the three came out in the measured order. From the stack with no layer, which wasn't the check's zero, they were 0.05 V off. The measured values were interpolated or scaled from other doses, and the other elements and quantities are unchecked at this one. No measured shift was compared for Ga. No measured shift was compared for Sn.", "limits": "There is no silicon channel, gate metal or fixed charge, and the layer was put at the interface by hand. The potentials have no explicit long-range electrostatics. PET-MAD's energies favour large dipoles more than r²SCAN's do, so it probably exaggerates differences between layers. The slab's free faces can set its gap. The melt's height is fixed by an assumed volume for each oxide, which the added thickness mostly repeats.", "note": "This is one small glass. Its step scatters from glass to glass by 0.6 to 1.2 V, depending on the layer, so only the mean of many is a prediction. A state's shares are as the DFT code divides it among the atoms, and another division would give other shares.", "zero_of_the_shifts": "The blank only adds HfO₂ to HfO₂, which should shift nothing, yet its vacuum step lies 0.21 ± 0.05 V from that of the stack with no layer, for an unknown cause. So the zero of these shifts is unsure by about that much, and those from the blank were mostly more negative than the measured ones.", "threshold_shift_of_all_cells_V": {"mean": 0.028, "standard_error": 0.079, "cells": 119, "mean_from_the_stack_with_no_layer": 0.277}, "r2SCAN": {"vacuum_step_hafnia_less_silica_eV": -1.896, "slab_gap_eV": 3.25, "highest_filled_state_shares": {"O": 0.95, "Si": 0.0, "Hf": 0.04, "Sn": 0.0, "Ga": 0.0}, "lowest_empty_state_shares": {"O": 0.57, "Si": 0.03, "Hf": 0.05, "Sn": 0.34, "Ga": 0.01}, "threshold_shift_V": 0.298, "largest_force_left_eV_per_angstrom": 0.092, "dopants": {"Ga": {"effective_coordination_number": 4.31, "oxygen_bond_angstrom": 1.898, "share_of_its_oxygens_on_Si": 0.14, "share_of_its_oxygens_on_Hf": 0.86}, "Sn": {"effective_coordination_number": 4.43, "oxygen_bond_angstrom": 1.982, "share_of_its_oxygens_on_Si": 0.38, "share_of_its_oxygens_on_Hf": 0.62}}, "Si_O_Si_bridges": 43, "oxygens_on_one_Si": 10, "O_O_bonds": 0}, "structure_from_the_learned_potentials": {"cell_angstrom": [10.5, 10.5, 28.0], "elements": "O O Si O O Si O Si Si O O O Si O O O O O O O O O O Si O O O O O Si Si O Si Si O O O O Si O O O O Si Si O Si Si Si O O Si Si O Si O O O Si O O O Si O Si O O Si O O O Si O O Hf O O O Hf O Hf O O O O O O Hf O O Hf O O O O O Hf O Hf O Hf O Hf O Hf Hf O Hf Hf Hf O Hf O O Hf O O Hf O Hf O Hf O O O O O O O O Hf Hf O Hf O O O O Hf O Hf O O O O O O Sn O Sn O O O Ga Ga", "tags": "10111001000001111011110001100110010111100010001010000010110100100001101012122121121112211211112112221122221222212121212211221221111211122221121211111111111", "positions_angstrom": [[5.244, 5.937, 12.836], [4.267, 9.809, 8.842], [2.182, 2.657, 10.624], [9.718, 2.394, 17.421], [0.762, 2.555, 11.399], [1.011, 0.326, 6.795], [6.202, 9.382, 6.922], [7.956, 0.337, 12.065], [4.406, 6.244, 7.263], [1.91, 1.123, 5.693], [3.037, 5.492, 7.654], [6.726, 3.792, 5.234], [10.164, 8.204, 6.682], [1.205, 6.761, 10.064], [1.451, 8.414, 15.104], [4.78, 8.588, 12.884], [8.756, 3.43, 11.446], [7.624, 4.59, 7.652], [2.236, 9.168, 10.397], [7.162, 0.045, 13.448], [3.312, 2.988, 11.733], [2.655, 1.217, 10.039], [8.337, 10.475, 7.912], [10.288, 6.881, 9.223], [7.386, 8.302, 8.961], [2.026, 3.791, 9.444], [8.218, 9.468, 11.236], [5.408, 3.419, 7.516], [9.9, 5.67, 8.218], [1.557, 7.146, 13.97], [5.954, 4.776, 13.703], [10.489, 1.35, 7.5], [3.357, 1.663, 6.22], [2.26, 7.652, 10.958], [8.288, 2.269, 6.58], [10.08, 3.357, 13.705], [3.806, 7.106, 10.957], [7.834, 4.71, 18.427], [7.819, 8.077, 10.492], [9.252, 4.658, 5.73], [2.946, 2.609, 7.501], [0.332, 9.541, 6.069], [6.521, 7.442, 11.204], [2.288, 4.052, 7.829], [7.985, 3.82, 6.262], [8.599, 2.178, 9.216], [7.711, 2.712, 10.45], [4.647, 9.438, 7.301], [2.778, 10.268, 9.365], [0.233, 6.815, 6.047], [1.908, 10.267, 8.019], [6.268, 4.406, 8.505], [8.918, 1.454, 7.818], [4.84, 5.424, 5.898], [3.927, 2.708, 13.217], [10.433, 8.205, 8.296], [1.804, 7.763, 12.506], [6.561, 3.753, 9.948], [7.622, 9.087, 7.575], [9.122, 7.096, 10.365], [4.16, 0.255, 6.448], [5.475, 5.844, 8.472], [9.908, 2.62, 12.274], [4.175, 7.852, 7.054], [10.364, 5.351, 6.685], [8.543, 8.26, 6.522], [1.026, 4.237, 6.828], [5.096, 7.28, 11.964], [3.036, 3.478, 14.308], [4.233, 2.712, 5.304], [7.075, 1.395, 11.169], [5.255, 3.833, 5.919], [5.782, 9.444, 15.744], [6.628, 0.758, 22.706], [4.414, 2.548, 18.555], [6.631, 4.258, 22.716], [1.377, 0.756, 22.706], [6.517, 2.665, 17.738], [2.672, 9.498, 22.337], [9.708, 7.644, 18.857], [3.281, 6.048, 18.907], [9.398, 2.506, 20.947], [5.12, 0.607, 19.064], [2.719, 1.364, 18.42], [8.079, 7.671, 14.143], [9.07, 7.758, 22.758], [6.676, 6.004, 20.754], [8.169, 2.553, 18.783], [4.064, 1.088, 13.559], [6.673, 9.508, 20.749], [3.151, 4.769, 15.859], [8.2, 0.636, 19.017], [2.337, 7.854, 18.968], [4.995, 7.716, 19.144], [6.677, 2.514, 20.752], [5.53, 4.985, 15.261], [0.032, 2.872, 15.597], [1.425, 6.002, 20.754], [2.675, 2.502, 22.34], [6.629, 7.759, 22.708], [5.369, 9.336, 18.125], [2.723, 4.013, 18.933], [7.924, 9.504, 22.333], [4.145, 9.5, 20.947], [0.011, 0.756, 21.233], [7.925, 2.504, 22.337], [9.756, 4.846, 16.169], [7.925, 6.005, 22.339], [2.674, 6.0, 22.342], [0.01, 7.755, 21.233], [3.818, 7.752, 22.764], [2.126, 9.934, 18.83], [3.823, 4.25, 22.766], [9.17, 9.594, 16.253], [5.259, 7.752, 21.236], [5.44, 3.323, 13.195], [4.147, 6.002, 20.953], [9.259, 9.598, 18.368], [1.377, 7.752, 22.709], [0.014, 4.255, 21.237], [0.151, 6.386, 13.925], [9.424, 5.761, 17.992], [9.069, 0.752, 22.758], [9.396, 9.506, 20.941], [7.561, 4.805, 13.646], [3.817, 0.747, 22.76], [1.427, 2.512, 20.753], [0.848, 9.353, 17.403], [10.391, 4.276, 19.114], [0.346, 0.613, 19.137], [8.885, 5.879, 14.59], [5.264, 4.254, 21.24], [7.914, 6.498, 16.504], [1.173, 2.736, 18.524], [9.36, 1.073, 12.434], [4.15, 2.504, 20.953], [1.423, 9.503, 20.75], [9.073, 4.253, 22.76], [5.259, 0.752, 21.234], [5.174, 4.395, 19.157], [6.057, 4.72, 17.258], [1.38, 4.255, 22.715], [3.498, 9.302, 17.273], [9.397, 6.005, 20.95], [1.618, 3.433, 16.618], [4.4, 5.958, 17.243], [0.596, 1.045, 15.169], [5.308, 10.143, 13.9], [1.885, 6.098, 17.169], [7.554, 8.444, 15.832], [2.765, 6.294, 14.582], [4.384, 3.371, 16.802], [7.32, 8.909, 17.808], [0.386, 9.866, 15.599], [2.167, 7.909, 16.915]]}, "structure_after_r2SCAN": {"cell_angstrom": [10.5, 10.5, 28.0], "elements": "O O Si O O Si O Si Si O O O Si O O O O O O O O O O Si O O O O O Si Si O Si Si O O O O Si O O O O Si Si O Si Si Si O O Si Si O Si O O O Si O O O Si O Si O O Si O O O Si O O Hf O O O Hf O Hf O O O O O O Hf O O Hf O O O O O Hf O Hf O Hf O Hf O Hf Hf O Hf Hf Hf O Hf O O Hf O O Hf O Hf O Hf O O O O O O O O Hf Hf O Hf O O O O Hf O Hf O O O O O O Sn O Sn O O O Ga Ga", "tags": "10111001000001111011110001100110010111100010001010000010110100100001101012122121121112211211112112221122221222212121212211221221111211122221121211111111111", "positions_angstrom": [[5.199, 5.801, 12.714], [4.267, 9.809, 8.842], [2.144, 2.633, 10.588], [9.585, 2.243, 17.285], [0.725, 2.518, 11.364], [1.011, 0.326, 6.795], [6.202, 9.382, 6.922], [7.9, 0.309, 12.028], [4.406, 6.244, 7.263], [1.91, 1.123, 5.693], [3.037, 5.492, 7.654], [6.726, 3.792, 5.234], [10.164, 8.204, 6.682], [1.217, 6.723, 10.016], [1.341, 8.263, 15.005], [4.759, 8.464, 12.827], [8.712, 3.413, 11.412], [7.624, 4.59, 7.652], [2.248, 9.13, 10.373], [7.086, 0.004, 13.401], [3.291, 2.97, 11.669], [2.625, 1.192, 10.03], [8.337, 10.475, 7.912], [10.288, 6.881, 9.223], [7.386, 8.302, 8.961], [1.994, 3.779, 9.43], [8.191, 9.434, 11.23], [5.408, 3.419, 7.516], [9.9, 5.67, 8.218], [1.516, 7.023, 13.856], [5.903, 4.661, 13.613], [10.489, 1.35, 7.5], [3.357, 1.663, 6.22], [2.277, 7.605, 10.895], [8.288, 2.269, 6.58], [10.017, 3.342, 13.637], [3.809, 7.038, 10.862], [7.72, 4.563, 18.252], [7.814, 8.042, 10.483], [9.252, 4.658, 5.73], [2.946, 2.609, 7.501], [0.332, 9.541, 6.069], [6.528, 7.362, 11.169], [2.288, 4.052, 7.829], [7.985, 3.82, 6.262], [8.599, 2.178, 9.216], [7.671, 2.686, 10.426], [4.647, 9.438, 7.301], [2.775, 10.25, 9.359], [0.233, 6.815, 6.047], [1.908, 10.267, 8.019], [6.268, 4.406, 8.505], [8.918, 1.454, 7.818], [4.84, 5.424, 5.898], [3.882, 2.611, 13.136], [10.433, 8.205, 8.296], [1.814, 7.699, 12.438], [6.529, 3.737, 9.941], [7.622, 9.087, 7.575], [9.13, 7.083, 10.367], [4.16, 0.255, 6.448], [5.475, 5.844, 8.472], [9.863, 2.592, 12.213], [4.175, 7.852, 7.054], [10.364, 5.351, 6.685], [8.543, 8.26, 6.522], [1.026, 4.237, 6.828], [5.087, 7.173, 11.885], [2.965, 3.356, 14.219], [4.233, 2.712, 5.304], [7.029, 1.359, 11.117], [5.255, 3.833, 5.919], [5.708, 9.313, 15.632], [6.486, 0.623, 22.558], [4.293, 2.397, 18.406], [6.489, 4.122, 22.568], [1.234, 0.621, 22.558], [6.39, 2.507, 17.617], [2.53, 9.363, 22.189], [9.632, 7.523, 18.748], [3.154, 5.906, 18.781], [9.256, 2.371, 20.799], [4.989, 0.455, 18.917], [2.596, 1.231, 18.264], [8.083, 7.55, 14.022], [8.927, 7.623, 22.61], [6.534, 5.869, 20.606], [8.043, 2.412, 18.656], [3.99, 0.981, 13.442], [6.531, 9.373, 20.601], [3.023, 4.638, 15.756], [8.092, 0.506, 18.902], [2.229, 7.723, 18.833], [4.884, 7.591, 18.995], [6.535, 2.379, 20.604], [5.468, 4.885, 15.161], [-0.08, 2.717, 15.488], [1.282, 5.867, 20.606], [2.533, 2.367, 22.192], [6.486, 7.624, 22.56], [5.276, 9.196, 17.971], [2.589, 3.878, 18.786], [7.782, 9.369, 22.185], [4.003, 9.365, 20.799], [-0.132, 0.621, 21.085], [7.783, 2.369, 22.189], [9.695, 4.719, 16.062], [7.783, 5.87, 22.191], [2.531, 5.864, 22.194], [-0.132, 7.62, 21.085], [3.676, 7.617, 22.616], [2.026, 9.805, 18.696], [3.681, 4.115, 22.618], [9.062, 9.493, 16.112], [5.117, 7.617, 21.088], [5.405, 3.188, 13.151], [4.005, 5.867, 20.806], [9.146, 9.463, 18.238], [1.234, 7.616, 22.561], [-0.129, 4.12, 21.089], [0.135, 6.231, 13.757], [9.313, 5.636, 17.859], [8.927, 0.617, 22.61], [9.254, 9.371, 20.793], [7.506, 4.688, 13.572], [3.675, 0.612, 22.612], [1.285, 2.377, 20.605], [0.733, 9.233, 17.275], [10.251, 4.125, 18.978], [0.234, 0.486, 18.999], [8.875, 5.744, 14.461], [5.122, 4.119, 21.092], [7.928, 6.418, 16.367], [1.049, 2.593, 18.389], [9.296, 1.056, 12.401], [4.007, 2.369, 20.805], [1.281, 9.368, 20.602], [8.93, 4.118, 22.612], [5.116, 0.617, 21.086], [5.043, 4.247, 19.024], [5.932, 4.555, 17.133], [1.238, 4.12, 22.567], [3.391, 9.171, 17.14], [9.255, 5.87, 20.802], [1.506, 3.272, 16.483], [4.274, 5.806, 17.124], [0.484, 0.905, 15.018], [5.236, 10.048, 13.809], [1.752, 5.963, 17.048], [7.489, 8.317, 15.69], [2.724, 6.187, 14.487], [4.278, 3.232, 16.662], [7.236, 8.764, 17.674], [0.285, 9.731, 15.469], [2.059, 7.773, 16.797]]}, "run_times": ["melt and quench of 2 cells with the learned potential PET-MAD, 64 runs (155 atoms): 1,915 to 4,981 s each on 4 vCPUs (AMD EPYC, Intel Xeon).", "r²SCAN relaxation, 128 runs (155 atoms): 108 to 999 s each on 16 vCPUs (AMD EPYC, Intel Xeon).", "HSE06 single point, 4 runs (155 atoms): 549 to 798 s each on 16 vCPUs (AMD EPYC, Intel Xeon)."]}